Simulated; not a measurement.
{"formula": "TiCrAs", "space_group": "Pnma", "property": "plasma frequency and Fermi velocity", "method": {"name": "r²SCAN", "program": "The DFT code and BoltzTraP2 26.3.1", "known_error": "In our tests on 28 metals, its plasma frequencies missed the measured ones by 13% in the median and were mostly too high, most of all in the magnets Fe and FeSn, at 1.7 and 2.6 times the measured."}, "notes": ["BoltzTraP2 interpolated the bands from 510 irreducible k-points. The sums over the Fermi surface are at 300 K, without spin–orbit coupling. The plasma frequency is Drude's, unscreened. All electrons are taken to have one mean free path λ, which isn't calculated. Correlations that make electrons heavier are left out.", "These are the figures of the magnetic order that is given, and can change much with that order.", "The remaining notes are on the crystal's structure and ground state.", "r²SCAN puts the magnetic metals Cr, Fe and Co too low in energy beside many of their compounds, so one that has been made can seem unstable, most of all where that element is among its competing phases.", "r²SCAN can give a metal moments that are too large, or that the real one lacks, and can choose the wrong order.", "r²SCAN's large moments on Cr made several metals' volumes over 5% too large in our tests."], "caution": "Some of these results are doubtful; see the notes after them.", "values": {"plasma_frequency_eV": 1.35, "rms_fermi_velocity_1e5_m_per_s": 2.11, "resistivity_times_mean_free_path_1e-16_ohm_m2": 59.9, "lowest_plasma_frequency_eV": 1.21, "highest_plasma_frequency_eV": 1.45, "resistivity_times_mean_free_path_along_best_axis_1e-16_ohm_m2": 54.8, "resistivity_times_mean_free_path_along_worst_axis_1e-16_ohm_m2": 70.0}, "structure": {"cell": {"a": 6.323, "b": 3.71, "c": 7.647}, "sites": [["Ti", "4c", 0.0375, 0.25, 0.1742], ["Cr", "4c", 0.1346, 0.25, 0.5548], ["As", "4c", 0.251, 0.25, 0.8628]], "relaxed_in": "r²SCAN", "starting_structure": "a calculated one from the Open Quantum Materials Database"}, "ground_state": {"method": "r²SCAN", "program": "dft", "energy_above_hull_meV_per_atom": 48, "magnetic_order": "antiferromagnetic"}, "notes_on_the_results": {"notes": ["The plasma frequency is 1.45 eV along a, 1.38 along b and 1.21 along c, with a root mean square of 1.35. On their own k-mesh, these sums have 0.23 states per eV and atom at the Fermi level.", "The resistivity times λ is 54.8 × 10⁻¹⁶ Ω m² along a, 57.1 along b and 70.0 along c, with a harmonic mean of 59.9.", "In this method it has few carriers, whose number rests on a slight overlap of the bands, so these figures are only rough."]}, "run_times": {"this_property": ["r²SCAN single point with band energies, 5 runs (12 atoms, 480 k-points, spin-polarised): from 48 s (bands at 84 k-points) to 3.5 min (bands at 212 k-points) on 16 vCPUs (Intel Xeon), summing to 8.6 min.", "BoltzTraP2, band interpolation and Boltzmann transport, 3 runs (12 atoms, 12 bands): from 5 s (212 irreducible k-points) to 8 s (510 irreducible k-points) on 4 vCPUs (AMD EPYC), summing to 20 s.", "Together these used 2.3 vCPU-hours."]}}